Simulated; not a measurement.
{"formula": "ScZrGe4", "space_group": "Amm2", "property": "relaxed structure and formation energy", "method": {"name": "r²SCAN", "program": "dft", "known_error": "On alloys and other crystals with few anions or none in our tests, it missed measured formation enthalpies by 0.05 eV per atom and volumes by 1.5% on average. Its competing phases and elements may have used any of our builds. Put on one zero, their energies agreed within 0.13 meV per atom in nine of ten, but about one magnetic run in fifty ended in another state."}, "notes": ["A learned potential took the relaxation's first steps, and DFT finished it. No distortion of lower symmetry was looked for, except any that an order of spins or orbitals brings, so the crystal may be unstable against one.", "The hull is built from a list of measured and predicted phases of these elements, in the same method. Most of those were relaxed by a learned potential and then loosely by DFT, which in a few left the potential's cell as it was.", "In our tests the cohesive energies of 22 transition metals missed by 0.4 eV per atom on average, and a compound carries its elements' errors in proportion.", "The states at the Fermi level are averaged over about 0.1 eV.", "A label such as Ge1 counts that element's sites, in the structure's order.", "The formation energy is relative to hcp Sc (ferromagnetic in r²SCAN, unlike the real metal; the moments lower that metal by about 40 meV per Sc atom), ω-Zr (lower in r²SCAN than its usual form) and diamond Ge.", "Our list of phases has no other structure of this formula, so none was compared."], "values": {"formation_energy_eV_per_atom": -0.611, "energy_above_hull_meV_per_atom": 0, "cohesive_energy_eV_per_atom": 4.82, "band_gap_eV": 0.0, "states_at_fermi_level_per_eV_per_atom": 0.27, "unenhanced_sommerfeld_coefficient_mJ_per_K2_per_mol_of_atoms": 0.65, "density_g_per_cm3": 6.45, "volume_Å3_per_atom": 18.31, "magnetic_order": "none", "dimensions_of_bonding": 3, "is_polar": true, "nearest_neighbours_Å": {"Ge–Ge": 2.54, "Sc–Ge": 2.78, "Zr–Ge": 2.79}, "neighbours": {"Sc": "10 Ge (4 at 2.78, 4 at 2.91 and 2 at 3.10 Å) and 2 Zr at 3.72 Å", "Zr": "10 Ge (4 at 2.79, 4 at 2.90 and 2 at 3.13 Å) and 2 Sc at 3.72 Å", "Ge1": "4 Ge at 2.69 Å, 2 Zr at 2.90 Å and 2 Sc at 2.91 Å", "Ge2": "2 Ge at 2.54 Å, 4 Zr at 2.79 Å and 2 Sc at 3.10 Å", "Ge3": "2 Ge at 2.54 Å, 4 Sc at 2.78 Å and 2 Zr at 3.13 Å", "Ge4": "4 Ge at 2.69 Å, 2 Zr at 2.90 Å and 2 Sc at 2.91 Å"}, "shortest_distances_of_other_pairs_Å": {"Sc–Sc": 3.77, "Zr–Zr": 3.77}, "lowest_mixture_of_other_formulas": [{"formula": "ZrGe2", "space_group": "Cmcm", "share_of_atoms": 0.5, "formation_energy_eV_per_atom": -0.625, "structure_is_from": "the Materials Project"}, {"formula": "ScGe", "space_group": "Cmcm", "share_of_atoms": 0.333, "formation_energy_eV_per_atom": -0.895, "structure_is_from": "the Materials Project"}, {"formula": "Ge", "share_of_atoms": 0.167}], "energy_above_that_mixture_meV_per_atom": -1}, "structure": {"cell": {"a": 3.767, "b": 3.827, "c": 15.238}, "sites": [["Sc", "2a", 0, 0, 0], ["Zr", "2b", 0.5, 0, 0.2108], ["Ge", "2a", 0, 0, 0.3558], ["Ge", "2a", 0, 0, 0.6603], ["Ge", "2b", 0.5, 0, 0.5484], ["Ge", "2b", 0.5, 0, 0.854]], "relaxed_in": "r²SCAN", "before_relaxation": {"source": "a calculated one, made by putting other elements into a structure from the Materials Project or the Crystallography Open Database and relaxing it with the learned potential PET-OMat", "space_group": "Amm2", "cell": {"a": 3.804, "b": 3.88, "c": 15.18}, "sites": [["Sc", "2a", 0, 0, 0], ["Zr", "2b", 0.5, 0, 0.2083], ["Ge", "2a", 0, 0, 0.3539], ["Ge", "2a", 0, 0, 0.6625], ["Ge", "2b", 0.5, 0, 0.5461], ["Ge", "2b", 0.5, 0, 0.8531]]}}, "notes_on_the_results": {"notes": ["The relaxed crystal is itself among the listed phases, one built by analogy with a form of ScHfGe₄.", "No lower state came from starting with parallel or opposed spins."]}, "run_times": {"relaxation_and_ground_state": ["The learned potential PET-MAD, first guess at the structure, which DFT may not use (6 atoms): 14 s on 4 vCPUs (Intel Xeon).", "r²SCAN single point, 11 runs: from 9 s (6 atoms, 336 k-points, light settings) to 37 s (12 atoms, 160 k-points, spin-polarised, light settings) on 4 vCPUs, summing to 3.4 min.", "r²SCAN single point, 2 runs (12 atoms, spin-polarised, light settings): 19 s (168 k-points) and 20 s (192 k-points) on 16 vCPUs (AMD EPYC).", "r²SCAN relaxation (6 atoms, 384 k-points, 6 steps): 23 s on 4 vCPUs (AMD EPYC).", "r²SCAN relaxation (6 atoms, 800 k-points, 6 steps): 16 s on 16 vCPUs (AMD EPYC).", "r²SCAN single point with band energies (6 atoms, 432 k-points, bands at 302 k-points): 14 s on 16 vCPUs (AMD EPYC).", "Together these used 34 vCPU-minutes."]}}